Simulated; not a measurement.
{"formula": "K2Mg[B6O7(OH)6]2·4H2O", "space_group": "P-1", "property": "effective masses", "method": {"name": "r²SCAN without spin–orbit coupling or phonons, as the bare bands' conductivity masses, averaged over each edge's carriers at 300 K", "program": "The DFT code and BoltzTraP2 26.3.1", "known_error": "We have no test on bands as narrow as its holes', whose masses depend strongly on the functional, and whose real carriers often hop as small polarons, while in our tests the electrons' masses of 12 semiconductors were 8% off HSE06's."}, "notes": ["A carrier's mass is the harmonic mean over directions.", "The distance to the next band is the least at one k-point, among the states within 0.1 eV of the edge.", "A density-of-states mass gives the effective density of states at 300 K, and can lie under the conductivity mass where a band isn't parabolic.", "Values are capped at 50 mₑ. A heavier mass is only rough, and the interpolation's noise can make it far too light.", "The remaining notes are on the crystal's structure and ground state.", "The gap in r²SCAN is typically 20 to 30% too narrow, by our tests."], "values": {"electron_mass_mₑ": 0.6, "electron_masses_by_direction_mₑ": {"at 24° from the normal to the bc plane": 0.57, "at 18° from the normal to the ac plane": 0.61, "at 17° from [10−1]": 0.62}, "electron_density_of_states_mass_mₑ": 0.59, "effective_density_of_conduction_states_at_300_K_per_cm3": 1.1e+19, "conduction_bottom_at": "Γ", "distance_to_the_next_conduction_band_eV": 1.13, "hole_mass_mₑ": "over 50", "hole_masses_by_direction_mₑ": {"at 19° from the normal to the ac plane": "over 50", "at 19° from c": "over 50", "at 7° from the normal to the bc plane": "over 50"}, "hole_density_of_states_mass_mₑ": 23, "effective_density_of_valence_states_at_300_K_per_cm3": 2.7e+21, "valence_top_at": "Γ", "distance_to_the_next_valence_band_eV": 0.0}, "structure": {"cell": {"a": 7.487, "b": 7.769, "c": 10.8, "alpha": 108.05, "beta": 95.43, "gamma": 91.24}, "sites": [["K", "2i", 0.2635, 0.6334, 0.6017], ["Mg", "1a", 0, 0, 0], ["H", "2i", 0.0227, 0.3541, 0.0368], ["H", "2i", 0.1206, 0.0497, 0.6004], ["H", "2i", 0.1195, 0.3045, 0.2678], ["H", "2i", 0.1312, 0.9713, 0.7849], ["H", "2i", 0.1911, 0.2848, 0.7652], ["H", "2i", 0.2773, 0.4664, 0.862], ["H", "2i", 0.2796, 0.1889, 0.1058], ["H", "2i", 0.3051, 0.9679, 0.8745], ["H", "2i", 0.3893, 0.4291, 0.0594], ["H", "2i", 0.4004, 0.306, 0.6326], ["B", "2i", 0.1151, 0.5676, 0.296], ["B", "2i", 0.1331, 0.8963, 0.3557], ["B", "2i", 0.1685, 0.6993, 0.1183], ["B", "2i", 0.3342, 0.0153, 0.2065], ["B", "2i", 0.3625, 0.155, 0.4452], ["B", "2i", 0.4595, 0.7596, 0.0434], ["O", "2i", 0.0256, 0.7499, 0.0375], ["O", "2i", 0.0517, 0.0598, 0.6748], ["O", "2i", 0.0987, 0.4168, 0.336], ["O", "2i", 0.115, 0.5519, 0.1657], ["O", "2i", 0.133, 0.7309, 0.3908], ["O", "2i", 0.1801, 0.9202, 0.8543], ["O", "2i", 0.2063, 0.1142, 0.1436], ["O", "2i", 0.2265, 0.8656, 0.2319], ["O", "2i", 0.2309, 0.0415, 0.4611], ["O", "2i", 0.2741, 0.3869, 0.7725], ["O", "2i", 0.3242, 0.6389, 0.0442], ["O", "2i", 0.407, 0.299, 0.0365], ["O", "2i", 0.4237, 0.1345, 0.3268], ["O", "2i", 0.4415, 0.2967, 0.548], ["O", "2i", 0.4668, 0.936, 0.1176]], "relaxed_in": "r²SCAN", "starting_structure": "a calculated one from the Materials Project"}, "ground_state": {"method": "r²SCAN", "program": "dft", "energy_above_hull_meV_per_atom": 0, "magnetic_order": "none"}, "notes_on_the_results": {"notes": ["Holes, whose edge lies at Γ: 75 mₑ at 19° from the normal to the ac plane, 140 at 19° from c and 390 at 7° from the normal to the bc plane, with a harmonic mean of 130. Their density-of-states mass, with all bands and valleys, is 22.6 mₑ. At the edge's own wavevector, the next band lies 0.04 eV lower. Among the states within 0.1 eV of the edge, that vertical distance falls to zero."]}, "run_times": {"this_property": ["r²SCAN single point with band energies, 5 runs (65 atoms, 18 k-points): from 28 s (bands at 50 k-points) to 64 s (bands at 320 k-points) on 16 vCPUs (AMD EPYC), summing to 3.9 min.", "BoltzTraP2, band interpolation and Boltzmann transport (65 atoms, 7 bands, 431 irreducible k-points): 6 s on 4 vCPUs (AMD EPYC).", "Together these used 62 vCPU-minutes."]}}